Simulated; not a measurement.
{"material": "amorphous Al₅₀Si₃₉Mg₁₁ oxide", "family": "amorphous high-κ oxides", "design": {"base": "Al", "second": "Si", "second_percent": 39, "third": "Mg", "third_percent": 11, "fourth": null, "fourth_percent": 0, "nitrogen": 0}, "nominal_atomic_percent": {"Al": 18.94, "Mg": 4.17, "O": 62.12, "Si": 14.77}, "method": "One cell of this glass, which learned potentials quenched from the melt and DFT then relaxed. One cell's values scatter about the glass's. Springs kept the hot anions from pairing. So fast a quench leaves more disorder than a real glass has, and the composition may really crystallise or unmix. VASP then calculated the cells in r²SCAN+rVV10 at one k-point, without spin. A learned potential proposes how the ions follow a strain or a field, and directions in which it slides are pinned. That can leave one cell's modulus a fifth too high. The moduli are Voigt's averages, an upper bound. Neighbours are counted within 1.32 times the cation's usual distance to its three nearest anions, and their means are over the cations. The mean bond length averages each kind of bond's median. The formation energy is from the elements' crystals and molecules, with no correction. The electrons' responses are plain r²SCAN's. The spectrum is of independent electrons on a finer mesh, with the empty bands raised by HSE06's shift. Tauc's line is fitted where α is 30,000 to 200,000 per cm, and no gap is given where it ends well below the cells' lowest transitions. The index is at 633 nm, from ε∞ in a finite field, with that spectrum's dispersion.", "check_against_measurements": {"summary": "Against measurements on dense films and bulk glasses of oxides and oxynitrides, this method's mean error, and its root-mean-square error in a change, were: density 1% low and 5% (45 cases); Young's modulus 18% low and 21% (29 cases); index 1% high and 3% (34 cases); dielectric constant κ 3% low and 37% (76 cases); Tauc gap 13% low and 23% (31 cases, and 1 with no value). Over amorphous materials of all sorts, they were 1% high and 2% for 50 bond lengths, and 1% high and 13% for 53 coordination numbers. No formation energy or thermal conductivity was compared.", "properties": {"density": {"bar": "met", "least_change_taken_as_resolved": "12%"}, "Young's modulus": {"bar": "missed, with an error in a change of 21% (23% among films), against a bar of 11% and 64% for predicting no change", "least_change_taken_as_resolved": "26%"}, "refractive index": {"bar": "missed, with an error in a change of 4.1% among films, against a bar of 3.5% and 19% for predicting no change", "least_change_taken_as_resolved": "7%"}, "dielectric constant κ": {"bar": "missed, with an error in a change of 37% (45% among films), against a bar of 15% and 90% for predicting no change", "least_change_taken_as_resolved": "57%"}, "Tauc gap": {"bar": "missed, with an error in a change of 23%, against a bar of 9% and 39% for predicting no change", "least_change_taken_as_resolved": "26%"}, "mean bond length": {"bar": "missed, with an error in a change of 2.7% among films, against a bar of 2% and 22% for predicting no change", "least_change_taken_as_resolved": "4%"}, "mean coordination number": {"bar": "missed, with an error in a change of 13% (15% among films), against a bar of 10% and 69% for predicting no change", "least_change_taken_as_resolved": "17%"}}}, "atoms_in_the_cell": {"Al": 20, "Mg": 4, "O": 64, "Si": 15}, "density_g_per_cm3": 2.769, "youngs_modulus_gpa": 96.523, "mean_coordination": 4.231, "mean_bond_length_angstrom": 1.769, "formation_energy_ev_per_atom": -3.063, "static_dielectric_constant": 6.725, "refractive_index": 1.595, "tauc_gap_ev": 6.075, "bulk_modulus_gpa": 70.206, "shear_modulus_gpa": 37.975, "electronic_dielectric_constant": 2.51, "hse06_gap_between_levels_at_gamma_ev": 5.739, "failures": [], "structure_from_the_learned_potential": {"cubic_cell_side_angstrom": 10.783, "positions_angstrom": {"Al": [[8.347, 9.123, 4.525], [10.774, 5.175, 7.411], [6.377, 0.996, 10.228], [3.029, 1.403, 7.748], [6.41, 9.704, 7.755], [4.716, 6.619, 1.976], [3.705, 10.352, 9.449], [9.42, 10.36, 6.762], [1.603, 1.19, 10.156], [6.065, 0.393, 5.375], [8.865, 1.893, 0.721], [8.673, 9.881, 9.713], [3.452, 4.363, 8.857], [5.235, 6.696, 7.719], [5.789, 8.614, 10.357], [0.587, 8.867, 2.288], [3.762, 9.242, 6.414], [0.564, 6.374, 4.502], [0.892, 9.529, 4.792], [4.074, 3.324, 5.863]], "Mg": [[7.903, 0.72, 3.196], [8.965, 3.19, 5.935], [6.736, 5.557, 0.763], [6.876, 4.642, 8.522]], "O": [[3.087, 2.903, 4.549], [5.435, 6.355, 3.523], [5.743, 10.352, 9.374], [2.514, 4.091, 2.214], [3.596, 7.85, 2.281], [1.832, 10.259, 9.548], [4.946, 5.288, 8.705], [2.444, 9.467, 5.43], [8.037, 4.618, 2.262], [1.645, 1.357, 6.712], [9.696, 1.332, 6.816], [5.694, 7.224, 0.622], [7.985, 7.739, 5.433], [8.18, 0.754, 10.282], [0.794, 2.394, 3.379], [3.678, 10.525, 2.226], [1.553, 7.931, 8.573], [7.968, 6.944, 1.84], [10.26, 9.303, 9.888], [4.306, 2.301, 1.697], [4.065, 9.183, 10.745], [0.92, 6.573, 6.369], [7.358, 5.242, 4.905], [3.696, 10.488, 7.675], [10.012, 5.615, 0.909], [7.794, 9.403, 2.841], [3.51, 3.118, 7.554], [7.892, 5.061, 10.104], [5.951, 3.706, 3.548], [4.833, 4.882, 5.682], [5.481, 9.578, 6.107], [10.322, 5.237, 9.072], [9.305, 5.523, 6.459], [0.752, 10.475, 3.214], [3.163, 3.785, 10.459], [6.82, 0.606, 7.206], [9.668, 1.013, 2.037], [2.2, 5.416, 8.135], [8.302, 2.586, 4.169], [5.749, 8.154, 8.582], [7.749, 10.678, 5.057], [1.342, 4.863, 4.359], [5.286, 1.993, 6.166], [7.411, 3.303, 7.171], [0.567, 1.923, 8.979], [4.84, 4.937, 1.3], [0.17, 9.841, 7.466], [0.875, 7.984, 3.814], [9.945, 9.578, 5.195], [1.266, 1.267, 1.035], [6.872, 6.222, 7.241], [6.027, 2.32, 9.064], [9.619, 3.215, 10.768], [0.041, 3.513, 6.847], [5.699, 0.771, 3.622], [7.446, 2.254, 1.771], [5.84, 0.41, 0.983], [3.309, 1.314, 9.559], [3.639, 7.45, 7.025], [8.229, 9.589, 8.003], [9.848, 6.109, 3.617], [7.621, 8.951, 0.103], [9.857, 8.596, 1.603], [1.733, 9.073, 1.075]], "Si": [[4.87, 0.856, 2.194], [3.27, 9.155, 1.44], [9.137, 5.837, 2.245], [1.936, 3.562, 3.645], [7.441, 3.31, 3.03], [7.946, 6.26, 6.018], [5.814, 5.102, 4.41], [3.715, 3.738, 1.19], [9.504, 4.767, 10.357], [0.481, 1.131, 2.418], [6.391, 2.115, 7.479], [0.704, 9.3, 8.865], [0.322, 1.986, 7.378], [8.288, 8.514, 1.571], [2.112, 6.886, 7.488]]}}, "structure_relaxed_by_dft": {"cubic_cell_side_angstrom": 10.768, "positions_angstrom": {"Al": [[8.33, 9.115, 4.515], [10.768, 5.175, 7.397], [6.368, 0.997, 10.224], [3.027, 1.398, 7.733], [6.402, 9.69, 7.745], [4.707, 6.61, 1.971], [3.711, 10.345, 9.441], [9.398, 10.35, 6.743], [1.617, 1.208, 10.143], [6.06, 0.396, 5.37], [8.857, 1.885, 0.716], [8.663, 9.86, 9.697], [3.448, 4.356, 8.846], [5.235, 6.689, 7.722], [5.782, 8.61, 10.346], [0.582, 8.85, 2.28], [3.765, 9.223, 6.404], [0.556, 6.364, 4.506], [0.89, 9.508, 4.783], [4.065, 3.316, 5.852]], "Mg": [[7.898, 0.721, 3.192], [8.958, 3.185, 5.92], [6.722, 5.548, 0.759], [6.878, 4.639, 8.507]], "O": [[3.085, 2.881, 4.536], [5.422, 6.348, 3.519], [5.737, 10.343, 9.363], [2.494, 4.08, 2.212], [3.575, 7.83, 2.272], [1.836, 10.26, 9.539], [4.945, 5.278, 8.702], [2.433, 9.437, 5.437], [8.017, 4.611, 2.253], [1.652, 1.357, 6.682], [9.68, 1.334, 6.795], [5.688, 7.219, 0.624], [7.966, 7.732, 5.418], [8.172, 0.746, 10.267], [0.778, 2.392, 3.384], [3.659, 10.509, 2.226], [1.563, 7.93, 8.562], [7.95, 6.933, 1.841], [10.246, 9.28, 9.884], [4.295, 2.295, 1.691], [4.062, 9.176, 10.732], [0.925, 6.575, 6.359], [7.349, 5.231, 4.896], [3.691, 10.466, 7.667], [10.004, 5.608, 0.911], [7.762, 9.397, 2.837], [3.502, 3.116, 7.543], [7.886, 5.046, 10.093], [5.935, 3.696, 3.541], [4.821, 4.873, 5.676], [5.48, 9.562, 6.1], [10.32, 5.234, 9.058], [9.304, 5.528, 6.446], [0.759, 10.455, 3.207], [3.142, 3.779, 10.444], [6.812, 0.607, 7.2], [9.654, 1.007, 2.033], [2.198, 5.411, 8.124], [8.285, 2.574, 4.159], [5.745, 8.146, 8.576], [7.745, 10.671, 5.055], [1.345, 4.856, 4.37], [5.277, 1.993, 6.159], [7.406, 3.304, 7.157], [0.583, 1.921, 8.954], [4.828, 4.927, 1.299], [0.159, 9.836, 7.463], [0.868, 7.967, 3.803], [9.932, 9.56, 5.183], [1.274, 1.27, 1.037], [6.862, 6.215, 7.229], [6.028, 2.323, 9.065], [9.622, 3.204, 10.756], [0.048, 3.516, 6.83], [5.687, 0.771, 3.624], [7.432, 2.246, 1.756], [5.83, 0.394, 0.988], [3.319, 1.32, 9.543], [3.65, 7.437, 7.023], [8.218, 9.574, 7.988], [9.829, 6.088, 3.622], [7.605, 8.938, 0.097], [9.829, 8.601, 1.611], [1.718, 9.051, 1.057]], "Si": [[4.857, 0.851, 2.197], [3.255, 9.139, 1.434], [9.121, 5.826, 2.245], [1.926, 3.552, 3.649], [7.424, 3.301, 3.018], [7.939, 6.254, 6.006], [5.803, 5.092, 4.403], [3.699, 3.732, 1.19], [9.502, 4.757, 10.342], [0.483, 1.127, 2.418], [6.386, 2.116, 7.474], [0.708, 9.296, 8.86], [0.326, 1.986, 7.352], [8.26, 8.505, 1.57], [2.117, 6.883, 7.478]]}}, "run_times": ["melt and quench on the learned potential PET-MAD-S 1.6, 6 runs (97 to 103 atoms): 4,091 to 4,625 s each on 4 vCPUs (AMD EPYC, Intel Xeon).", "r²SCAN+rVV10 relaxation in VASP, 6 runs (97 to 103 atoms): 149 to 355 s each on 16 vCPUs (AMD EPYC, Intel Xeon).", "r²SCAN response to a field in VASP, 4 runs (97 to 103 atoms): 546 to 875 s each on 16 vCPUs (AMD EPYC, Intel Xeon).", "r²SCAN+rVV10 force constants in VASP, 4 runs (97 to 103 atoms): 425 to 705 s each on 16 vCPUs (AMD EPYC).", "r²SCAN+rVV10 elastic constants in VASP, 6 runs (97 to 103 atoms): 556 to 1,052 s each on 16 vCPUs (AMD EPYC, Intel Xeon).", "HSE06 levels in VASP, 4 runs (97 to 103 atoms): 86 to 135 s each on 16 vCPUs (AMD EPYC, Intel Xeon).", "r²SCAN optical spectrum in VASP, 4 runs (97 to 103 atoms): 378 to 632 s each on 16 vCPUs (AMD EPYC, Intel Xeon)."]}